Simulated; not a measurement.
{"formula": "La3ScMg2", "space_group": "Cmmm", "property": "magnetic ground state among collinear orders", "method": {"name": "r²SCAN", "program": "dft", "known_error": "On metals with no moment on V to Ni or in an f shell in our tests, it told rightly whether a magnet has a net moment or is an antiferromagnet in 4 of 7, gave moments to 7 of 18 that have no magnetic order, and made weak magnets' moments several times too large. Its competing phases and elements may have used any of our builds. Put on one zero, their energies agreed within 0.13 meV per atom in nine of ten, but about one magnetic run in fifty ended in another state."}, "notes": ["The moments are spins alone, and a site's is that within a sphere whose radius is about 0.4 of its atom's shortest bond.", "A label such as La2 counts that element's sites, in the structure's order.", "The polarisation is averaged over about 0.1 eV."], "caution": "Some of these results are doubtful; see the notes after them.", "structure": {"cell": {"a": 5.595, "b": 16.847, "c": 8.038}, "sites": [["La", "4k", 0, 0, 0.2444], ["La", "8n", 0, 0.3361, 0.2531], ["Sc", "4i", 0, 0.1798, 0], ["Mg", "2b", 0.5, 0, 0], ["Mg", "2c", 0.5, 0, 0.5], ["Mg", "4j", 0, 0.1671, 0.5]], "relaxed_in": "r²SCAN", "starting_structure": "a calculated one from the Alexandria database"}, "values": {"magnetic_order": "ferromagnetic", "kind_of_order_is_decided_in_this_method": false, "net_moment_μB_per_formula_unit": 0.26, "magnetisation_T": 0.016, "site_moments_μB": {"La2": 0.05, "Sc": 0.1}, "spin_polarisation_at_fermi_level_percent": 6, "list_of_orders": [{"order": "parallel spins", "energy_meV_per_magnetic_atom": 0}, {"order": "no moments", "energy_meV_per_magnetic_atom": 3.7}]}, "ground_state": {"method": "r²SCAN", "program": "dft", "energy_above_hull_meV_per_atom": 49}, "notes_on_the_results": {"notes": ["By their coarse meshes of k-points, the list's energies can be several meV off.", "The magnetic order is undecided, since the lowest states are too close to rank with confidence. The values are for one of them. DFT often gives a metal weak moments that the real one lacks, so this one's may not be real.", "This is the lowest state found from eight collinear starts. The list's distances and energies, per Sc, are from rougher runs with fewer k-points, on the structure relaxed from parallel spins. With the full k-points, and relaxed only where that promised a gain, the best other state lies 2.6 meV per Sc higher."]}}